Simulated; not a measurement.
{"formula": "NiPtP", "space_group": "P2_1/m", "property": "optical response and colour of a metal", "method": {"name": "r²SCAN", "program": "dft", "known_error": "In our tests on 21 metals, its reflectance near 633 nm missed the measured one by 4 percentage points in the median, but by 19 to 28 in copper, TiN and AuAl₂, and in an earlier test by 38 in VN."}, "notes": ["The spectrum is that of independent particles, without local fields or spin–orbit coupling. The free electrons' damping isn't calculated, but taken as 0.1 eV. The transitions between bands are smeared by 0.1 eV, and their lifetimes, which would smooth peaks and dips, are left out.", "A reflectance is a flat surface's at normal incidence, and the colour is that of its mirror reflection in daylight. They and ε are means over polarisations. The film is free-standing and has that mean ε, and the sunlight is AM1.5G. The sphere is far smaller than the wavelength, and a value for a range is a mean over photon energy.", "The lowest plasmon is taken as the first energy at which ε₁ rises through zero with an ε₂ under 2, or under 5 if that zero is sharp. The strongest peak of energy loss can lie far higher. Over 8 eV ε₁ often grazes zero, so the plasmon can be many eV wide, and another zero could have counted. Its energy hasn't been tested against measurement."], "structure": {"cell": {"a": 4.254, "b": 3.523, "c": 5.653, "beta": 106.38}, "sites": [["Ni", "2e", 0.1934, 0.25, 0.4362], ["Pt", "2e", 0.2109, 0.25, 0.932], ["P", "2e", 0.639, 0.25, 0.3047]], "relaxed_in": "r²SCAN", "starting_structure": "a calculated one from the Alexandria database"}, "values": {"unscreened_plasma_energy_of_free_electrons_eV": 5.15, "least_unscreened_plasma_energy_over_polarisations_eV": 4.37, "polarisation_of_plasmon_and_onset": "in the direction in which the crystal conducts best", "lowest_plasmon_eV": 21.37, "interband_onset_eV": null, "reflectance_percent": {"450 nm": 44, "550 nm": 49, "633 nm": 56, "650 nm": 57}, "permittivity_at_633_nm": {"ε1": -2.8, "ε2": 15}, "interband_ε2": {"0.5 eV": 57, "0.75 eV": 50, "1 eV": 30, "1.25 eV": 25, "1.5 eV": 20, "2 eV": 15, "3 eV": 12, "5 eV": 8.4}, "plasmonic_quality_−ε1/ε2_at_633_nm": 0.19, "colour_CIELAB": {"L*": 76, "a*": 3, "b*": 6, "C*": 7}, "sunlight_absorbed_by_an_opaque_piece_percent": 40, "daylight_through_a_10_nm_film_percent": 31, "width_of_hyperbolic_range_eV": 0.0, "absorption_of_a_small_sphere_in_water_um2_per_um3": {"400 to 700 nm": 18, "700 to 1350 nm": 5.1}, "mean_interband_ε2_from_800_to_2500_nm": 36}, "ground_state": {"method": "r²SCAN", "program": "dft", "energy_above_hull_meV_per_atom": 79, "magnetic_order": "none"}, "notes_on_the_results": {"notes": ["The free electrons' plasma energy is 5.15 eV (6.0 along b, 4.9 nearly perpendicular to the bc plane and 4.4 at 5° from c). The plasmon is given for light polarised in the direction in which the crystal conducts best. That polarisation's ε₁ first rises through zero at 2.51 eV, but with an ε₂ of 9.1 that is too damped to count as a plasmon. The lowest zero that is sharp, or has little loss, is the plasmon at 21.37 eV.", "For light polarised in the direction in which the crystal conducts best, the ε₂ of the transitions between bands is already over 1 at 0.3 eV, the lowest energy that is looked at, so no onset is given. A clear window, in which it stays under 1 just above the plasmon, is looked for only where the plasmon lies under 5 eV.", "At 633 nm, by axis, ε is −6.7 + 9.7i along b, −4.9 + 17i at 29° from a and 3.1 + 19i at 13° from c. Depending on the polarisation, the reflectance runs from 51 to 60%, a contrast of 9 points.", "The absorption of a small sphere of it in water has no strong, clear peak between 0.5 and 5 eV, but rises to 56 μm² per μm³ by 5 eV. The sphere's plasmon needs ε₁ near −3.5 and a small ε₂.", "From 4.97 eV to 7.32 eV, ε₁ is negative for one polarisation and positive for another, and that is the widest of several such stretches. But to count as hyperbolic it has to be larger in size than ε₂ in both, and no such range is 0.05 eV wide. Within that stretch it comes nearest at 5.70 eV, where ε is −1.4 + 6.3i at 52° from c and 1.4 + 6.7i at 36° from a."]}, "run_times": {"this_property": ["r²SCAN single point with independent-particle optics (6 atoms, 704 k-points, 88 bands, k·p interpolation between the k-points): 2.1 min on 4 vCPUs (Intel Xeon)."]}}